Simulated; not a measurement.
{"formula": "RbAuI6", "space_group": "P-1", "property": "band gap", "method": {"name": "HSE06, without phonons or spin–orbit coupling, but for the values that name the coupling", "program": "dft", "known_error": "In our one test on a compound with trivalent Cu, Ag or Au, the mixed-valent AgO, HSE06's gap was a few tenths of an eV narrower than the measured one, though it often overstates other metals' gaps between d levels."}, "notes": ["HSE06's band edges were sought on its k-mesh, at points where the ground state's bands lie at or near their edges, and where its own levels pointed to a narrower gap. So a place that symmetry doesn't fix is usually taken from those bands, and is only rough.", "The change that spin–orbit coupling makes to the gap is from HSE06 made self-consistent with it.", "Coordinates of k are in the reciprocal axes of the conventional cell."], "caution": "The crystal's structure or ground state is in some doubt; see the notes after the results.", "values": {"band_gap_eV": 1.33, "gap_type": "indirect", "valence_top_at": "zone-boundary point k = (0.5, 0, −0.5)", "conduction_bottom_at": "near k = (−0.11, 0.45, 0.37)", "least_direct_gap_eV": 1.63, "least_direct_gap_at": "zone-boundary point k = (0.5, −0.5, 0)", "band_gap_with_spin_orbit_eV": 1.23, "least_direct_gap_with_spin_orbit_eV": 1.53}, "structure": {"cell": {"a": 6.009, "b": 7.524, "c": 7.687, "alpha": 98.57, "beta": 97.78, "gamma": 104.6}, "sites": [["Rb", "1a", 0, 0, 0], ["Au", "1f", 0.5, 0, 0.5], ["I", "2i", 0.2137, 0.5696, 0.1209], ["I", "2i", 0.2662, 0.2367, 0.6149], ["I", "2i", 0.3861, 0.8011, 0.7479]], "relaxed_in": "r²SCAN+rVV10", "starting_structure": "a guess, made by putting other elements into another crystal's structure, and relaxing or resizing it with learned potentials"}, "ground_state": {"method": "r²SCAN+rVV10", "program": "dft", "energy_above_hull_meV_per_atom": 6, "band_gap_eV": 0.81, "band_gap_with_spin_orbit_eV": 0.73, "magnetic_order": "none"}, "notes_on_the_results": {"notes": ["In hindsight, the test on AgO probably shows no error of HSE06's.", "The remaining notes are on the crystal's structure and ground state.", "The crystal's relaxation moved far from the starting structure.", "Learned potentials relaxed some other structures of this formula and put them higher, and DFT didn't calculate them, so one may still be lower."]}, "run_times": {"this_property": ["HSE06 single point with band energies (8 atoms, 60 k-points, bands at 10 k-points): 28 s on 32 vCPUs (Intel Xeon).", "HSE06 single point with band energies (8 atoms, 12 k-points, bands at 3 k-points): 17 s on 16 vCPUs (Intel Xeon).", "HSE06+SOC single point with band energies (8 atoms, 12 k-points, bands at 3 k-points): 3.3 min on 16 vCPUs (Intel Xeon).", "Together these used 72 vCPU-minutes."]}}